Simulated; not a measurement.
{"formula": "RbNiH3", "space_group": "P6_3/mmc", "property": "orbital make-up of the electronic states", "method": {"name": "r²SCAN, with Löwdin's projections of the states", "program": "our DFT code", "known_error": "In our tests on 61 crystals, our DFT code and VASP agreed within 0.05 eV on a centre and 1 point on a share nine times in ten, but another choice of orbitals often changes a share by 10 to 60% of itself, and typically moves a centre by 0.1 eV, or by 0.3 for an early metal's d and 0.7 for a metal's p."}, "notes": ["Our DFT code projects the states on free atoms' orbitals, made orthogonal by Löwdin's method, and our own script averages over energy, so counts and shares are approximate.", "A shell's centre is the mean energy of the middle 80% of its filled states, over all its element's atoms, and its marks are the means around their 10% and 90% points. Its count includes its share of the bonds, so a formally empty shell has one too.", "Energies are from the valence-band top, and states are counted down to −12 eV, or −17 for Rb 4p. A shell may have gaps between its marks, so its centre is a mean and needn't be a level. Weight in a distant band can pull a mark far out, and the centre too.", "The shares of the highest filled and the lowest empty state are means over any states that are degenerate with them. Those within 0.3 eV can differ, since a flatter band nearby can outweigh that state.", "The rest of the states lies in shells that aren't named, such as most elements' outer s, or in no orbital, as between the atoms. Most metals' empty p shells aren't projected on, so their neighbours' counts and shares take in part of that weight.", "These states are calculated without spin–orbit coupling, which would split Rb 4p.", "The remaining notes are on the crystal's structure and ground state.", "r²SCAN can choose the wrong magnetic order, or give one to a crystal that really has none."], "caution": "The crystal's structure or ground state is in some doubt; see the notes after the results.", "structure": {"cell": {"a": 5.863, "c": 4.65}, "sites": [["Rb", "2c", "1/3", "2/3", 0.25], ["Ni", "2a", 0, 0, 0], ["H", "6h", 0.8803, 0.7606, 0.25]], "relaxed_in": "r²SCAN", "starting_structure": "a calculated one, made by putting other elements into a structure from the Materials Project or the Crystallography Open Database and relaxing it with the learned potential PET-OMat"}, "values": {"filled_shells": {"Rb 4p": {"electrons_per_atom": 6.0, "centre_eV": -11.8, "lower_mark_eV": -12.0, "upper_mark_eV": -11.6}, "Ni 3d": {"electrons_per_atom": 8.8, "centre_eV": -1.99, "lower_mark_eV": -4.8, "upper_mark_eV": -0.6}, "H 1s": {"electrons_per_atom": 1.4, "centre_eV": -4.49, "lower_mark_eV": -7.3, "upper_mark_eV": -1.6}}, "shares_within_0.3_eV_of_the_valence_band_top_percent": {"Ni 3d": 49, "H 1s": 40, "the rest": 11}, "shares_within_0.3_eV_of_the_conduction_band_bottom_percent": {"Ni 3d": 56, "H 1s": 28, "the rest": 16}, "shares_of_the_highest_filled_state_percent": {"H 1s": 48, "Ni 3d": 44, "the rest": 9}, "shares_of_the_lowest_empty_state_percent": {"Ni 3d": 56, "H 1s": 21, "the rest": 23}}, "ground_state": {"method": "r²SCAN", "program": "our DFT code", "energy_above_hull_meV_per_atom": 0, "magnetic_order": "antiferromagnetic"}, "notes_on_the_results": {"notes": ["The highest energy at which Rb 4p holds most of the states is −11.57 eV, and the next band begins 2.95 eV above that.", "The remaining notes are on the crystal's structure and ground state.", "Without a U, the gap in r²SCAN of a compound with moments on an open d shell can be several times too narrow."]}, "run_times": {"this_property": ["Our DFT code, r²SCAN single point with density of states (20 atoms, 90 k-points, 720-point k-mesh for the density of states, spin-polarised): 84 s on 16 vCPUs (Intel Xeon)."]}}